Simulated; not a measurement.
{"formula": "Tl9SmTe6", "space_group": "I4/m", "property": "Bader charges", "method": {"name": "r²SCAN+rVV10, with Bader's analysis of the density", "program": "our DFT code", "known_error": "In our tests on ten compounds of lanthanides with 4f in the core, our DFT code's charge on the lanthanide was 0.03 to 0.08 e higher than VASP's, and no other element's differed by more."}, "notes": ["Sites are numbered by element in the order of the structure's list, and are given only where an element's atoms differ by 0.05 e or more.", "A Bader charge is not an oxidation state: in a salt it's usually smaller, and in an alloy it also counts how the atoms share the space.", "Our own script averages the atoms' charges, and gives any maximum of the density on a bond between two like atoms of a non-metal or metalloid to those atoms.", "The values leave out spin–orbit coupling.", "The remaining notes are on the crystal's structure and ground state.", "Sm is calculated as trivalent, with its 4f electrons held in the core, so their moment and levels are left out. Its PAW file is pslibrary's, regenerated with an added f projector that was set by agreement with VASP.", "Sm's empty 4f level may really lie below the conduction band, and narrow the gap.", "Without spin–orbit coupling, a narrow gap in r²SCAN+rVV10 of a compound of Sb, Te, Hg or Tl can be too wide as well as too narrow.", "With spin–orbit coupling a gap in r²SCAN+rVV10 is usually too narrow, so it needn't be nearer the real one than the gap without.", "The ground state's values with spin–orbit coupling are our DFT code's without it, plus the changes that VASP finds in r²SCAN, since our DFT code can't add it with our PAW files that hold 4f electrons in the core."], "caution": "The crystal's structure or ground state is in some doubt; see the notes after the results.", "values": {"mean_charges_e": {"Tl": 0.39, "Sm": 1.73, "Te": -0.88}, "charges_of_unlike_sites_e": {"Te1": -0.93, "Te2": -0.85}, "mean_basin_volumes_Å3": {"Tl": 29.3, "Sm": 20.2, "Te": 39.6}}, "structure": {"cell": {"a": 8.895, "c": 13.179}, "sites": [["Tl", "2a", 0, 0, 0], ["Tl", "16i", 0.1382, 0.3445, 0.1602], ["Sm", "2b", 0, 0, 0.5], ["Te", "4e", 0, 0, 0.2626], ["Te", "8h", 0.1748, 0.6511, 0]], "relaxed_in": "r²SCAN+rVV10", "starting_structure": "a calculated one from the Materials Project"}, "ground_state": {"method": "r²SCAN+rVV10", "program": "our DFT code", "energy_above_hull_meV_per_atom": 0, "magnetic_order_without_4f_moments": "none"}, "notes_on_the_results": {"notes": ["The remaining notes are on the crystal's structure and ground state.", "The ground state's band edges weren't searched for again with spin–orbit coupling, so its gap with that may be too wide."]}, "run_times": {"this_property": ["Our DFT code, r²SCAN+rVV10 single point with Bader charges (16 atoms, 75 k-points): 19 s on 16 vCPUs (AMD EPYC)."]}}